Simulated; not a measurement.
{"formula": "GdTiO3", "space_group": "Pnma", "property": "relaxed structure and formation energy", "method": {"name": "r²SCAN+U (U = 1.4 eV on Ti)", "program": "dft", "known_error": "On oxides and halides with a U in our tests, it missed measured formation enthalpies by 0.03 eV per atom and volumes by 1% on average. Its competing phases and elements may have used one too. Put on one zero, their energies agreed within 0.13 meV per atom in nine of ten, but about one magnetic run in fifty ended in another state."}, "notes": ["A learned potential took the relaxation's first steps, and DFT finished it. No distortion of lower symmetry was looked for, except any that an order of spins or orbitals brings, so the crystal may be unstable against one.", "The hull is built from a list of measured and predicted phases of these elements, in the same method. Most of those were relaxed by a learned potential and then loosely by DFT, which in a few left the potential's cell as it was.", "The energies of the metals with a U, and of O₂, F₂ and Cl₂, each have a shift that is fitted to measured formation enthalpies.", "A label such as O1 counts that element's sites, in the structure's order.", "The formation energy is relative to ferromagnetic hcp Gd, Ti's fitted energy and O₂'s fitted energy.", "Our list of phases has no other structure of this formula, so none was compared.", "In our tests on oxides, the gap in r²SCAN with a U missed measured ones by 0.5 eV on average, and was about as often too wide as too narrow.", "r²SCAN+U can choose the wrong magnetic order, or give one to a crystal that really has none."], "caution": "Some of these results are doubtful; see the notes after them.", "values": {"formation_energy_eV_per_atom": -3.549, "energy_above_hull_meV_per_atom": 0, "band_gap_eV": 1.1, "gap_is_direct": false, "least_direct_gap_eV": 1.14, "density_g_per_cm3": 7.09, "volume_Å3_per_atom": 11.86, "magnetic_order": "ferrimagnetic", "kind_of_order_is_decided_in_this_method": true, "net_moment_μB_per_formula_unit": 6.0, "dimensions_of_bonding": 3, "is_polar": false, "nearest_neighbours_Å": {"Ti–O": 2.02, "Gd–O": 2.28}, "neighbours": {"Gd": "8 O at 2.28 to 2.70 Å [1 more O at 3.26 Å]", "Ti": "6 O (2 at 2.02, 2 at 2.03 and 2 at 2.10 Å) [TiO₆ octahedron]", "O1": "2 Ti at 2.02 Å (142° apart) and 2 Gd at 2.28 and 2.37 Å", "O2": "2 Ti at 2.03 and 2.10 Å (145° apart) and 3 Gd (1 at 2.32, 1 at 2.53 and 1 at 2.70 Å)"}, "shortest_distances_of_other_pairs_Å": {"Gd–Ti": 3.11, "Gd–Gd": 3.78, "Ti–Ti": 3.83}, "lowest_mixture_of_other_formulas": [{"formula": "Gd2TiO5", "space_group": "Pnma", "share_of_atoms": 0.8, "formation_energy_eV_per_atom": -3.705, "structure_is_from": "the Materials Project"}, {"formula": "Ti2O3", "space_group": "Immm", "share_of_atoms": 0.167, "formation_energy_eV_per_atom": -3.146, "structure_is_from": "OQMD"}, {"formula": "Ti", "share_of_atoms": 0.033}], "energy_above_that_mixture_meV_per_atom": -60}, "measured": ["The measured magnetic order is ferrimagnetic, with the Ti moments opposite to those of Gd, at low temperature (quoted by Zhang et al., arXiv:1309.1531, 2013).", "The measured net moment is 6 μB per formula unit, by magnetometry, on a single crystal (Lovinger et al., arXiv:2009.10222, 2020).", "The measured Curie temperature is 32 K, on a bulk sample (quoted by Grisolia et al., arXiv:1708.08785, 2017).", "A real order can be non-collinear, or repeat over a longer distance than any of the few arrangements that are calculated.", "A measured moment includes the orbital part, which a calculation without spin–orbit coupling leaves out.", "Measured: saturation moment per atom 1.2 μB (single crystal, magnetometry).", "Measured: saturation moment per atom 1.216 μB (single crystal, 5 K, vibrating-sample magnetometry at 9 T)."], "structure": {"cell": {"a": 5.747, "b": 7.658, "c": 5.39}, "sites": [["Gd", "4c", 0.0733, 0.25, 0.4778], ["Ti", "4a", 0, 0, 0], ["O", "4c", 0.4643, 0.25, 0.6157], ["O", "8d", 0.1921, 0.5551, 0.6933]], "relaxed_in": "r²SCAN+U (U = 1.4 eV on Ti)", "before_relaxation": {"source": "a calculated one from the Materials Project", "space_group": "Pnma", "cell": {"a": 5.706, "b": 7.747, "c": 5.412}, "sites": [["Gd", "4c", 0.0691, 0.25, 0.4816], ["Ti", "4a", 0, 0, 0], ["O", "4c", 0.4677, 0.25, 0.6053], ["O", "8d", 0.2, 0.5526, 0.6947]]}}, "notes_on_the_results": {"notes": ["Through its 8 O, Gd shares faces with 2 Ti, edges with 4 Gd and 4 Ti, and corners with 6 Gd and 2 Ti. Through its 6 O, Ti shares faces with 2 Gd, edges with 4 Gd, and corners with 2 Gd and 6 Ti (Ti–O–Ti 142 to 145°).", "The relaxed crystal is itself among the listed phases, one from the Materials Project, and the Materials Project or the COD lists a sample in its space group.", "The lowest calculated mixture of competing phases rests on the fitted energy of Ti, with which that metal's compounds are usually off by 0.1 eV for each of its atoms, and seldom by over 0.3. Alloys and other metal-rich compounds of Ti are left out in r²SCAN+U, and one of them might lower the mixture.", "Occupations of the d shells' natural orbitals, out of 1 for each spin, with U = 1.4 eV on Ti: Ti, majority 0.91, 0.24, 0.22, 0.14, 0.11 and minority 0.22, 0.20, 0.11, 0.09 × 2.", "The electrons with a U may settle in several states, and this is the lowest that a search found in this cell.", "The band gap is indirect, from a point near k = (0.31, 0.29, 0) to Γ. Both edges of the gap belong to the minority spin. The least direct gap within one spin lies at Γ. Here k is in the reciprocal axes of the conventional cell."]}, "run_times": {"relaxation_and_ground_state": ["r²SCAN+U single point, 27 runs (20 atoms, spin-polarised): from 12 s (24 k-points, light settings) to 42 s (180 k-points) on 4 vCPUs, summing to 11 min.", "r²SCAN+U single point, 18 runs (spin-polarised): from 9 s to 32 s (both of those: 20 atoms, 36 k-points, light settings) on 16 vCPUs, summing to 5.0 min.", "r²SCAN+U search for the lowest filling of the orbitals, 2 runs (20 atoms, 18 k-points, spin-polarised, light settings): 18 s to 3.8 min each on 4 vCPUs.", "r²SCAN+U relaxation, 2 runs (20 atoms, spin-polarised): 14 s (36 k-points, 6 steps) and 60 s (90 k-points, 8 steps) on 16 vCPUs.", "r²SCAN+U single point with band energies, 3 runs (20 atoms, 180 k-points, spin-polarised): from 13 s (bands at 10 k-points) to 26 s (bands at 73 k-points) on 16 vCPUs (AMD EPYC), summing to 56 s.", "Together these used 2.9 vCPU-hours."]}}